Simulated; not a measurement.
{"formula": "Bi2Mo2O9", "space_group": "P2_1/c", "property": "relaxed structure and ground state", "method": {"name": "vdW-DF3-opt2", "program": "VASP 6.6.1", "in_general": "The crystal is relaxed with density functional theory in VASP, a plane-wave PAW code, using vdW-DF3-opt2, a nonlocal van der Waals functional, with spin. DFT starts from a learned potential's guess (PET-MAD or PET-OMat) where that lies near the starting structure, and from the starting structure too where the guess goes far. A few collinear magnetic orders are tried wherever a moment survives, and the relaxation keeps the starting symmetry unless such an order lowers it. All this is at 0 K, for perfectly ordered crystals, without zero-point energy, spin–orbit coupling or a Hubbard U. VASP gives the energies, forces and stresses, and our own optimiser moves the atoms and the cell, with the stress corrected for the finite cutoff.", "caveats": ["Spin–orbit coupling, which is left out, may narrow this gap. In our tests on 266 insulators with bismuth, pooled over methods from PBE and r²SCAN to hybrids and G₀W₀, it took 0.45 eV off the gap in the median, and up to 1.7."]}, "values": {"volume_Å3_per_atom": 14.79, "density_g_per_cm3": 6.51, "formation_energy_eV_per_atom": -1.881, "band_gap_eV": 2.61, "least_direct_gap_eV": 2.64, "magnetic_order": "none"}, "structure": {"cell": {"a": 11.872, "b": 10.828, "c": 16.819, "beta": 134.64}, "sites": [["Bi", "4e", 0.0032, 0.1227, 0.2443], ["Bi", "4e", 0.3374, 0.6235, 0.2526], ["Bi", "4e", 0.3464, 0.623, 0.6021], ["Bi", "4e", 0.3533, 0.1217, 0.5989], ["Mo", "4e", 0.004, 0.6248, 0.9208], ["Mo", "4e", 0.004, 0.6292, 0.5873], ["Mo", "4e", 0.3288, 0.6236, 0.9175], ["Mo", "4e", 0.3366, 0.1315, 0.919], ["O", "4e", 0.0854, 0.2406, 0.6823], ["O", "4e", 0.0864, 0.5061, 0.901], ["O", "4e", 0.0977, 0.0088, 0.9089], ["O", "4e", 0.0972, 0.7451, 0.6947], ["O", "4e", 0.1407, 0.2079, 0.0394], ["O", "4e", 0.1488, 0.0513, 0.5983], ["O", "4e", 0.1537, 0.5636, 0.6001], ["O", "4e", 0.1673, 0.69, 0.057], ["O", "4e", 0.2067, 0.5147, 0.8069], ["O", "4e", 0.2161, 0.2522, 0.9004], ["O", "4e", 0.2181, 0.7446, 0.91], ["O", "4e", 0.2217, 0.0112, 0.818], ["O", "4e", 0.4323, 0.5445, 0.0444], ["O", "4e", 0.4452, 0.0623, 0.054], ["O", "4e", 0.4551, 0.696, 0.9073], ["O", "4e", 0.4562, 0.1891, 0.9011], ["O", "4e", 0.4698, 0.738, 0.7527], ["O", "4e", 0.4733, 0.0066, 0.7483]], "relaxed_in": "vdW-DF3-opt2", "starting_structure": "a measured one from the Crystallography Open Database", "before_relaxation": {"space_group": "P2_1/c", "cell": {"a": 11.899, "b": 10.813, "c": 16.86, "beta": 134.76}, "sites": [["Bi", "4e", 0.0027, 0.1232, 0.2441], ["Bi", "4e", 0.3408, 0.6228, 0.253], ["Bi", "4e", 0.345, 0.6229, 0.6033], ["Bi", "4e", 0.3566, 0.1209, 0.6002], ["Mo", "4e", 0.0053, 0.625, 0.9216], ["Mo", "4e", 0.0079, 0.6272, 0.5893], ["Mo", "4e", 0.3301, 0.623, 0.9173], ["Mo", "4e", 0.3365, 0.1321, 0.9209], ["O", "4e", 0.075, 0.241, 0.674], ["O", "4e", 0.079, 0.505, 0.899], ["O", "4e", 0.091, 0.006, 0.907], ["O", "4e", 0.098, 0.74, 0.694], ["O", "4e", 0.137, 0.2, 0.038], ["O", "4e", 0.143, 0.056, 0.595], ["O", "4e", 0.158, 0.563, 0.605], ["O", "4e", 0.168, 0.687, 0.056], ["O", "4e", 0.211, 0.512, 0.808], ["O", "4e", 0.214, 0.249, 0.899], ["O", "4e", 0.22, 0.743, 0.909], ["O", "4e", 0.227, 0.011, 0.823], ["O", "4e", 0.432, 0.546, 0.044], ["O", "4e", 0.436, 0.066, 0.053], ["O", "4e", 0.449, 0.692, 0.903], ["O", "4e", 0.453, 0.187, 0.903], ["O", "4e", 0.467, 0.739, 0.752], ["O", "4e", 0.472, 0.007, 0.745]]}}, "measured": ["The calculation began from the structure of COD 1529758 (Chen and Sleight, Journal of Solid State Chemistry, 1986)."], "notes_on_the_results": {"notes": ["Relaxed Bi₂Mo₂O₉: space group P2_1/c, 104 atoms in the primitive cell, 14.79 Å³ per atom, 6.51 g/cm³", "Neighbours: Bi1 has 8 O at 2.36 to 2.53 Å [BiO₈ square antiprism]. Bi2 and Bi3 have 8 O at 2.17 to 2.81 Å. Bi4 has 8 O (2 at 2.20 to 2.21 and 6 at 2.48 to 2.87 Å, the nearest two 72° apart). Mo1, Mo2, Mo3 and Mo4 have 4 O at 1.75 to 1.81 Å [MoO₄ tetrahedron, angles 105 to 117°]. O1, O7, O9, O13 and O16 have 1 Mo at 1.76 to 1.78 Å and 1 Bi at 2.35 to 2.49 Å (Mo–O–Bi 132 to 142°). O2, O3, O10, O11 and O14 have 1 Mo at 1.78 to 1.81 Å and 2 Bi (1 at 2.40 to 2.49 and 1 at 2.72 to 2.87 Å). O4, O6, O8, O12 and O15 have 1 Mo at 1.78 to 1.81 Å and 2 Bi at 2.47 to 2.73 Å. O5 has 1 Mo at 1.75 Å and 1 Bi at 2.69 Å (Mo–O–Bi 130°). O17 and O18 have 3 Bi at 2.17 to 2.22 Å. The shortest Bi–Bi distance is 3.58 Å, Bi–Mo 3.80 Å and Mo–Mo 3.84 Å.", "Formation energy: −1.881 eV per atom, from rhombohedral Bi (space group R-3m), bcc Mo (space group Im-3m) and O₂ molecules.", "Magnetism: no moments survive from a start with parallel spins.", "Band gap (vdW-DF3-opt2): 2.61 eV, indirect, from the zone-boundary point k = (0, 0, 0.5) to a point near k = (0.04, 0, 0.12). At their nearest, the two edges' k-points lie 0.18 Å⁻¹ apart. The least direct gap is 2.64 eV, at a point near k = (0.11, 0, 0.19). Spin–orbit coupling, which is left out, may narrow this gap. In our tests on 266 insulators with bismuth, pooled over methods from PBE and r²SCAN to hybrids and G₀W₀, it took 0.45 eV off the gap in the median, and up to 1.7. Here k is in the reciprocal axes of the conventional cell."]}, "run_times": {"this_calculation": ["The learned potential PET-MAD, first guess at the structure, which DFT may not use (104 atoms): 50 s on 4 vCPUs (AMD EPYC).", "VASP, vdW-DF3-opt2 single point, 2 runs (104 atoms): 50 min (4 k-points, spin-polarised, light settings) and 1.7 h (3×3×3 k-mesh) on 32 vCPUs (AMD EPYC).", "The learned potential PET-OMat, finite-difference Hessian to precondition DFT's relaxation (104 atoms): 74 s on 4 vCPUs (AMD EPYC).", "VASP, vdW-DF3-opt2 relaxation (104 atoms, 4 k-points, 4 steps): 1.8 h on 32 vCPUs (AMD EPYC).", "VASP, vdW-DF3-opt2 single point with band energies (104 atoms, 8 k-points, bands at 107 k-points): 8.7 h on 32 vCPUs (AMD EPYC).", "Together these used 417 vCPU-hours."]}}